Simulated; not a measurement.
{"formula": "MoSi2", "space_group": "P6_222", "property": "pair of antisites", "of": {"defect": "Mo and Si on each other's sites", "charge": 0}, "method": {"name": "r²SCAN supercell, relaxed in a fixed cell", "program": "dft", "known_error": "It wasn't checked against measurement; in seven tests a larger cell changed it by up to 0.34 eV, and may change it by more where the two atoms aren't neighbours or leave their sites."}, "notes": ["Two nearby atoms of unlike elements, from among Mo and Si, were exchanged in a supercell of 72 atoms that repeats every 10.3 Å, and all atoms were relaxed in the fixed cell.", "Only the neutral defect was calculated, though in a crystal with a gap a charged one may cost less.", "The remaining notes are on the crystal's structure and ground state.", "A real form can lie above another if it is made at high pressure or temperature. DFT can also misrank two forms, as r²SCAN puts rutile above anatase, and hcp Co above bcc.", "In an intermetallic compound, boride, carbide or silicide of a transition metal, the gap in r²SCAN can be too wide as well as too narrow."], "values": {"energy_to_exchange_two_nearby_atoms_eV": 5.27}, "structure": {"cell": {"a": 4.584, "c": 6.576}, "sites": [["Mo", "3c", 0.5, 0, 0], ["Si", "6i", 0.1639, 0.3278, 0]], "relaxed_in": "r²SCAN", "starting_structure": "a calculated one from the Materials Project"}, "ground_state": {"method": "r²SCAN", "program": "dft", "energy_above_hull_meV_per_atom": 30, "magnetic_order": "none"}, "notes_on_the_results": {"notes": ["The cheapest pair is Mo–Si (2.67 Å), whose exchange takes 5.27 eV.", "The mean distance to the atoms that were nearest to each site goes from 2.61 to 2.62 Å with Si on Mo's site (9 Si and 1 Mo, which end at 2.43 to 3.00 Å) and from 2.61 to 2.72 Å with Mo on Si's site (6 Si and 4 Mo, which end at 2.45 to 3.09 Å). The distances that shorten by 0.4 Å or more, to under 3.6 Å, are 2 Mo–Si from 3.20 to 2.70 Å. One Mo atom moves by 0.7 Å.", "The crystal's gap in r²SCAN is 0.16 eV, and the swap leaves 2.0 empty states in it, about 0.1 eV above the valence band (from −0.4 to 0.1 eV in this cell).", "A learned potential (PET-OMat) gave DFT its first guesses, and found no other low minimum by pushing the atoms around this pair, leaving aside any in which it goes back. Also relaxed: Mo–Si (2.64 Å), 0.07 eV higher; Mo–Si (2.57 Å), 0.54 eV higher.", "The remaining notes are on the crystal's structure and ground state.", "The crystal lies 30 meV per atom above another structure of this formula, a measured one (COD 1010282) in space group I4/mmm."]}, "run_times": {"this_property": ["The learned potential PET-OMat, relaxations of a supercell with an antisite pair (72 atoms, 3 defect positions): 23 s on 16 vCPUs (Intel Xeon).", "r²SCAN relaxation in a fixed cell (72 atoms, 16 k-points, 7 steps): 2.7 min on 4 vCPUs (Intel Xeon 6975P-C).", "r²SCAN relaxation in a fixed cell, 2 runs (72 atoms, 16 k-points): 4 s (4 steps) and 5 s (7 steps) on one H100 GPU.", "r²SCAN relaxation in a fixed cell (72 atoms, 16 k-points, 7 steps): 52 s on 16 vCPUs (AMD EPYC).", "r²SCAN single point, 2 runs (72 atoms): 4 s (45 k-points) and 4 s (16 k-points, spin-polarised) on one H100 GPU.", "r²SCAN single point, 7 runs: from 7 s (9 atoms, 360 k-points) to 6.4 min (72 atoms, 16 k-points, spin-polarised) on 4 vCPUs, summing to 17 min.", "r²SCAN single point (72 atoms, 45 k-points): 40 s on 16 vCPUs (AMD EPYC).", "Together these used 1.9 vCPU-hours and 18 s of an H100.", "Its runs, timed or not, include those on the perfect crystal."]}}